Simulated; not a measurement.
{"material": "amorphous As₂₃Se₆₁Te₁₆", "family": "selector and phase-change alloys", "design": {"base": "Se", "second": "Te", "second_percent": 16, "third": "As", "third_percent": 23, "fourth": null, "fourth_percent": 0}, "nominal_atomic_percent": {"As": 23.0, "Se": 61.0, "Te": 16.0}, "method": "One cell of this glass, which learned potentials quenched from the melt and DFT then relaxed. One cell's values scatter about the glass's. The melts were cooled under a load, which was chosen to bring six trial glasses near their measured densities. So fast a quench leaves more disorder than a real glass has, and the composition may really crystallise or unmix. VASP then calculated the cells in r²SCAN+rVV10 at one k-point, without spin. A cell counts as relaxed if no force is over 0.15 eV/Å. A learned potential proposes how the ions follow a strain or a field, and directions in which it slides are pinned. That can leave one cell's modulus a fifth too high. The moduli are Voigt's averages, an upper bound. Neighbours are counted within 0.4 Å of the sum of their covalent radii but not across four-membered rings, and their means are over the atoms. The mean bond length averages each kind of bond's median. The formation energy is from the elements' crystals and molecules, whose runs had their own cutoff and k-meshes, with no correction. The electrons' responses are plain r²SCAN's. The spectrum is of independent electrons on a finer mesh, with the empty bands raised by HSE06's shift. Tauc's line is fitted where α is 100,000 to 400,000 per cm. The index is at 1550 nm, from that spectrum alone. The index leaves out the defects' absorption, below the Tauc gap or under 0.25 eV in r²SCAN. A nearly gapless cell's index can be a fifth from the others'.", "check_against_measurements": {"summary": "Against measurements on chalcogenide films and glasses, this method's mean error, and its root-mean-square error in a change, were: density 3% low and 4% (32 cases, and 1 with no value); Young's modulus 14% low and 20% (32 cases); index 7% high and 11% (18 cases); dielectric constant κ 4% high and 24% (8 cases, and 2 with no value); Tauc gap 22% low and 29% (27 cases). Over amorphous materials of all sorts, they were 1% high and 2% for 50 bond lengths, and 1% high and 13% for 53 coordination numbers. Between like materials the Tauc gap did no better than predicting no change. There were too few cases to judge dielectric constant κ. No formation energy or thermal conductivity was compared.", "properties": {"density": {"bar": "met", "least_change_taken_as_resolved": "10%"}, "Young's modulus": {"bar": "missed, with an error in a change of 20%, against a bar of 13% and 44% for predicting no change", "least_change_taken_as_resolved": "22%"}, "refractive index": {"bar": "missed, with an error in a change of 11%, against a bar of 3.5% and 22% for predicting no change", "least_change_taken_as_resolved": "13%"}, "mean bond length": {"bar": "missed, with an error in a change of 2.7% among films, against a bar of 2% and 22% for predicting no change", "least_change_taken_as_resolved": "4%"}, "mean coordination number": {"bar": "missed, with an error in a change of 13% (15% among films), against a bar of 10% and 69% for predicting no change", "least_change_taken_as_resolved": "17%"}}, "failed": {"Tauc gap, between like materials": "an error in a change of 29%, against a bar of 9% and 24% for predicting no change"}}, "atoms_in_the_cell": {"As": 24, "Se": 62, "Te": 16}, "density_g_per_cm3": 4.587, "youngs_modulus_gpa": 14.789, "mean_coordination": 2.275, "mean_bond_length_angstrom": 2.469, "formation_energy_ev_per_atom": 0.019, "bulk_modulus_gpa": 12.004, "shear_modulus_gpa": 5.712, "failures": [], "structure_from_the_learned_potential": {"cubic_cell_side_angstrom": 14.614, "positions_angstrom": {"As": [[6.219, 12.913, 8.312], [3.556, 6.111, 9.498], [9.823, 3.661, 9.107], [11.259, 6.356, 13.377], [7.405, 9.513, 4.786], [10.267, 0.063, 5.35], [1.513, 8.647, 8.011], [8.585, 1.755, 12.88], [11.844, 13.154, 13.663], [4.693, 7.696, 12.661], [2.765, 2.549, 12.306], [9.376, 0.264, 1.601], [0.035, 0.076, 11.277], [1.041, 2.274, 0.649], [0.235, 1.443, 7.575], [4.856, 9.224, 2.668], [0.884, 4.022, 3.848], [10.422, 7.7, 3.511], [7.622, 5.593, 12.066], [0.786, 12.223, 13.635], [6.991, 14.108, 4.887], [14.439, 11.002, 2.994], [10.3, 4.94, 6.193], [4.592, 0.914, 2.893]], "Se": [[3.169, 8.137, 10.742], [1.02, 0.291, 2.033], [10.758, 5.414, 2.72], [4.509, 5.372, 12.633], [13.525, 3.352, 1.003], [6.683, 5.441, 6.897], [0.395, 12.303, 11.227], [7.53, 0.365, 8.117], [11.357, 2.154, 10.25], [11.936, 4.349, 4.454], [7.022, 10.311, 2.5], [13.074, 1.739, 6.017], [9.912, 1.629, 3.521], [5.218, 3.734, 7.433], [5.106, 2.191, 12.675], [3.13, 7.019, 7.275], [13.415, 5.621, 12.585], [9.724, 8.241, 8.317], [6.993, 7.918, 11.796], [1.477, 6.343, 4.187], [2.504, 3.495, 2.128], [1.332, 10.766, 4.873], [13.004, 3.415, 13.306], [5.076, 8.961, 5.076], [14.335, 7.137, 8.507], [2.128, 1.286, 6.085], [8.207, 7.247, 4.385], [7.587, 14.301, 13.623], [13.293, 11.336, 14.403], [12.277, 11.158, 4.021], [9.951, 5.95, 11.361], [6.659, 6.745, 8.966], [0.372, 13.679, 8.017], [3.176, 14.547, 1.179], [9.36, 2.782, 6.865], [9.326, 8.816, 0.126], [1.447, 4.909, 9.884], [5.57, 12.553, 6.009], [4.039, 13.641, 9.16], [2.249, 3.603, 5.794], [5.641, 11.146, 11.664], [0.18, 9.089, 6.07], [4.874, 5.338, 3.667], [9.037, 12.779, 4.514], [11.805, 8.686, 13.143], [2.527, 2.817, 9.914], [2.26, 0.196, 12.187], [11.89, 7.45, 5.384], [9.939, 0.575, 11.24], [11.647, 4.955, 8.187], [13.909, 8.655, 11.921], [9.987, 2.123, 0.203], [6.013, 13.557, 2.783], [8.02, 5.401, 14.485], [3.409, 11.105, 2.365], [6.586, 7.027, 0.746], [13.856, 8.762, 2.253], [13.492, 0.267, 13.435], [11.5, 13.674, 1.506], [9.463, 11.661, 10.257], [6.063, 2.329, 1.574], [2.003, 10.116, 13.579]], "Te": [[6.148, 2.189, 9.284], [12.803, 13.866, 4.98], [4.468, 5.606, 1.093], [12.006, 11.968, 10.701], [12.443, 13.0, 7.886], [10.966, 9.602, 6.526], [13.139, 9.238, 9.566], [1.387, 7.461, 1.897], [7.311, 9.045, 8.107], [5.593, 14.27, 11.937], [6.871, 3.733, 3.49], [10.375, 10.949, 1.429], [3.904, 11.123, 9.839], [4.186, 11.09, 14.473], [9.298, 12.12, 7.733], [8.761, 11.109, 13.729]]}}, "structure_relaxed_by_dft": {"cubic_cell_side_angstrom": 14.678, "positions_angstrom": {"As": [[6.523, 13.006, 8.495], [3.472, 5.664, 9.45], [9.708, 3.453, 9.223], [11.379, 6.014, 13.509], [7.256, 9.736, 5.068], [10.356, 0.56, 5.593], [1.46, 8.329, 8.012], [8.737, 1.753, 13.159], [11.976, 12.915, 13.24], [4.783, 7.495, 12.537], [3.095, 2.064, 12.363], [9.41, 0.62, 1.984], [0.321, 14.417, 11.202], [0.943, 2.273, 0.114], [0.681, 1.664, 7.294], [4.776, 9.536, 2.807], [0.743, 3.969, 3.189], [10.435, 8.046, 3.921], [7.766, 5.188, 12.437], [0.756, 11.916, 13.647], [6.824, 14.587, 5.184], [14.311, 11.189, 3.343], [10.2, 5.105, 6.378], [4.725, 1.423, 2.691]], "Se": [[3.241, 7.729, 10.696], [1.493, 0.347, 1.528], [10.911, 5.819, 2.986], [4.32, 5.316, 13.475], [13.34, 2.766, 0.675], [6.436, 5.254, 6.163], [0.448, 11.995, 11.175], [7.605, 0.509, 8.4], [11.347, 1.898, 10.118], [12.047, 4.785, 4.769], [6.914, 10.639, 2.771], [13.231, 1.933, 6.286], [10.322, 2.073, 3.709], [5.076, 3.337, 6.57], [5.534, 1.782, 12.005], [2.928, 6.548, 7.268], [13.401, 5.219, 12.529], [9.332, 8.704, 8.826], [6.986, 7.239, 11.536], [1.14, 6.233, 3.999], [2.154, 3.987, 1.248], [1.201, 10.835, 5.132], [12.914, 2.962, 13.013], [4.947, 9.091, 5.215], [14.29, 6.875, 8.537], [2.125, 1.243, 5.411], [8.164, 7.507, 4.572], [7.861, 14.384, 14.057], [13.254, 11.181, 14.341], [12.168, 11.432, 4.466], [9.97, 5.683, 11.544], [6.679, 6.098, 8.434], [0.852, 13.946, 7.813], [3.7, 0.374, 0.761], [9.106, 2.924, 6.892], [9.663, 8.898, 0.36], [1.384, 4.609, 10.203], [5.655, 12.794, 6.234], [4.429, 13.627, 9.636], [2.348, 3.531, 4.94], [5.636, 10.628, 11.88], [0.196, 8.894, 6.054], [4.734, 5.567, 3.071], [8.962, 13.434, 4.704], [12.086, 8.337, 13.338], [2.241, 2.436, 10.122], [2.522, 14.407, 12.241], [11.694, 7.645, 5.929], [10.097, 0.505, 11.553], [11.451, 4.93, 8.425], [14.073, 8.304, 12.034], [10.026, 2.385, 0.441], [5.779, 13.969, 3.104], [8.049, 5.712, 0.157], [3.251, 11.329, 2.376], [7.425, 7.908, 0.535], [13.618, 8.999, 2.544], [13.721, 14.584, 13.283], [11.437, 13.964, 1.617], [9.602, 12.053, 10.338], [6.487, 2.536, 1.472], [1.935, 9.776, 13.73]], "Te": [[5.761, 2.3, 8.792], [12.86, 14.138, 5.159], [4.478, 6.942, 0.926], [12.191, 11.821, 10.773], [13.047, 13.198, 7.834], [10.723, 9.851, 7.006], [13.081, 8.805, 9.709], [1.112, 7.807, 1.983], [6.858, 8.623, 8.174], [6.084, 13.945, 12.053], [6.991, 4.403, 3.14], [10.486, 11.623, 1.95], [4.059, 11.076, 10.009], [4.048, 11.014, 14.547], [9.734, 12.808, 7.929], [9.139, 11.248, 14.109]]}}, "run_times": ["melt and quench on a learned NEP in LAMMPS, and an anneal on PET-MAD-S 1.6, 6 runs (98 to 102 atoms): 677 to 891 s each on 4 vCPUs (AMD EPYC, Intel Xeon).", "r²SCAN+rVV10 relaxation in VASP, 6 runs (98 to 102 atoms): 1,171 to 3,201 s each on 16 vCPUs (AMD EPYC, Intel Xeon).", "r²SCAN response to a field in VASP, 3 runs (98 to 102 atoms): 1,484 to 3,134 s each on 16 vCPUs (AMD EPYC).", "r²SCAN+rVV10 force constants in VASP, 3 runs (98 to 102 atoms): 444 to 1,125 s each on 16 vCPUs (AMD EPYC, Intel Xeon).", "r²SCAN+rVV10 elastic constants in VASP, 6 runs (98 to 102 atoms): 730 to 1,193 s each on 16 vCPUs (AMD EPYC, Intel Xeon).", "HSE06 levels in VASP, 4 runs (98 to 102 atoms): 212 to 231 s each on 16 vCPUs (AMD EPYC, Intel Xeon).", "r²SCAN optical spectrum in VASP, 4 runs (98 to 102 atoms): 521 to 1,200 s each on 16 vCPUs (AMD EPYC, Intel Xeon).", "r²SCAN response to a field in VASP, with no result: 111 s on 16 vCPUs (AMD EPYC)."]}